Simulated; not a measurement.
{"formula": "WMoSn", "space_group": "I4/mmm", "property": "orbital make-up of the electronic states", "method": {"name": "r²SCAN, with Löwdin's projections of the states", "program": "our DFT code", "known_error": "In our tests on 61 crystals, our DFT code and VASP agreed within 0.05 eV on a centre and 1 point on a share nine times in ten, but another choice of orbitals often changes a share by 10 to 60% of itself, and typically moves a centre by 0.1 eV, or by 0.3 for an early metal's d and 0.7 for a metal's p."}, "notes": ["Our DFT code projects the states on free atoms' orbitals, made orthogonal by Löwdin's method, and our own script averages over energy, so counts and shares are approximate.", "A shell's centre is the mean energy of the middle 80% of its filled states, over all its element's atoms, and its marks are the means around their 10% and 90% points. Its count includes its share of the bonds, so a formally empty shell has one too.", "Energies are from the Fermi level, and states are counted down to −17 eV. A shell may have gaps between its marks, so its centre is a mean and needn't be a level. Weight in a distant band can pull a mark far out, and the centre too.", "Densities of states are of both spins, and are converged to about 5%, except beside narrow peaks and in dips. Those at the Fermi level are averaged over about 0.1 eV, so beside a steep edge they take in its tail.", "The rest of the states lies in shells that aren't named, such as most elements' outer s, or in no orbital, as between the atoms. Most metals' empty p shells aren't projected on, so their neighbours' counts and shares take in part of that weight.", "These states are calculated without spin–orbit coupling, which would split Sn 5p and W 5d.", "The remaining notes are on the crystal's structure and ground state.", "r²SCAN puts grey tin, the reference for Sn, about 0.1 eV per atom too far below white tin, the metal (against the real difference in Mehl et al., arXiv:2010.07168). So a metal's formation energy can be about 0.1 eV too high for each Sn atom, as our fit to measured intermetallics also finds, with a wide scatter. That changes its energy above the hull only where elemental Sn is a competing phase."], "structure": {"cell": {"a": 3.195, "c": 21.957}, "sites": [["W", "4e", 0, 0, 0.2126], ["Mo", "4e", 0, 0, 0.3529], ["Sn", "4e", 0, 0, 0.065]], "relaxed_in": "r²SCAN", "starting_structure": "a calculated one from the Alexandria database"}, "values": {"filled_shells": {"W 5d": {"electrons_per_atom": 4.8, "centre_eV": -3.11, "lower_mark_eV": -5.1, "upper_mark_eV": -1.2}, "Mo 4d": {"electrons_per_atom": 5.4, "centre_eV": -2.56, "lower_mark_eV": -5.3, "upper_mark_eV": -0.8}, "Sn 5s": {"electrons_per_atom": 1.3, "centre_eV": -8.11, "lower_mark_eV": -10.5, "upper_mark_eV": -3.6}, "Sn 5p": {"electrons_per_atom": 2.6, "centre_eV": -3.63, "lower_mark_eV": -7.9, "upper_mark_eV": -1.2}}, "states_at_the_fermi_level_per_eV_per_atom": 0.26, "mean_states_per_eV_per_atom_in_ranges_from_the_fermi_level": {"−1.5 to 0 eV": 0.64, "−0.3 to 0 eV": 0.25, "0 to 0.3 eV": 0.37, "0 to 1.5 eV": 0.53}, "shares_at_the_fermi_level_percent": {"Mo 4d": 57, "W 5d": 23, "Sn 5p": 6, "Sn 5s": 3, "the rest": 11}, "states_at_the_fermi_level_per_eV_per_atom_of_its_element": {"W 5d": 0.18, "Mo 4d": 0.44, "Sn 5s": 0.024, "Sn 5p": 0.048}}, "ground_state": {"method": "r²SCAN", "program": "our DFT code", "energy_above_hull_meV_per_atom": 47, "magnetic_order": "none"}, "notes_on_the_results": {"notes": ["Within 1.5 eV of the Fermi level the density of states, per eV and atom and averaged over about 0.1 eV, is highest (1.32) at −1.30 eV. Within 1.5 eV of the Fermi level it is lowest (0.24) at −0.10 eV."]}, "run_times": {"this_property": ["Our DFT code, r²SCAN single point with density of states (6 atoms, 11×11×11 k-mesh, 21×21×21 k-mesh for the density of states): 22 s on 16 vCPUs (AMD EPYC)."]}}